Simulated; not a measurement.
{"formula": "Ag2TiF6", "space_group": "P-31m", "property": "large polarons", "method": {"name": "r²SCAN, by Fröhlich's model and Feynman's solution of it, from the band masses, the Born charges and the vibrations at Γ", "program": "dft", "known_error": "In our tests on six simple semiconductors and halides, the electrons' coupling lay within 20% of the value that follows from measurements in five (listed by Devreese, arXiv:cond-mat/0004497) and was half of it in CuCl (whose measured phonon we took from memory), and holes, edges of d or f bands and compounds of Pb, Bi or Po weren't tested."}, "notes": ["Masses are in electron masses, at the polar phonons' energy from each band edge, and α is the Fröhlich coupling. The model leaves out short-range forces, which can trap a carrier whatever its α.", "Here k is in the reciprocal vectors of the cell that is given.", "The remaining notes are on the crystal's structure and ground state.", "r²SCAN puts Cu's and Ag's filled d levels too high, so such a compound's gap is typically 1 to 2 eV too narrow, and can close."], "caution": "Some of these results are doubtful; see the notes after them.", "values": {"electron_frohlich_coupling": null, "electron_polaron_binding_meV": null, "electron_polaron_mass_m_e": null, "hole_frohlich_coupling": null, "hole_polaron_binding_meV": null, "hole_polaron_mass_m_e": null, "mean_longitudinal_polar_phonon_meV": null}, "structure": {"cell": {"a": 5.503, "c": 4.952}, "sites": [["Ag", "2c", "1/3", "2/3", 0], ["Ti", "1b", 0, 0, 0.5], ["F", "6k", 0.2787, 0, 0.2814]], "relaxed_in": "r²SCAN", "starting_structure": "a guess, made by putting other elements into another crystal's structure, and relaxing or resizing it with learned potentials"}, "ground_state": {"method": "r²SCAN", "program": "dft", "energy_above_hull_meV_per_atom": 0, "magnetic_order": "none"}, "notes_on_the_results": {"notes": ["A vibration at Γ is too near zero to tell whether the crystal would distort. It lies at 15i cm⁻¹, and its kinetic energy is 79% Ag and 21% F.", "ε∞ is 3.07. What follows is for the undistorted crystal, and leaves out any vibration that stays imaginary with the long wave's own field. By the others, 1/ε∞ − 1/ε₀, as a mean over directions, is 0.215. The longitudinal polar modes that screen most lie between 16 and 81 meV. One mean stands for them only roughly. Of all this, only ε∞ counts as a value.", "Electrons, at Γ: the conductivity mass is 1.4, and α uses ⟨√m⟩² = 1.4. Summed over the polar modes, α is 4.69, and with a mean phonon of 44 meV the length √(ħ/2mω) is 7.9 Å. The polaron is bound by 223 meV, and its mass is 4.8. None of these numbers for the electrons counts as a value, since the crystal may distort, and since in r²SCAN another valley at M, or a flat stretch of the band, lies within 0.05 eV of their edge, and the model leaves that out.", "Holes, at a point near k = (0.34, 0.33, 0.17): the conductivity mass is 6.3, and α uses ⟨√m⟩² = 6.3. Summed over the polar modes, α is 10.05, and with a mean phonon of 45 meV the length √(ħ/2mω) is 3.7 Å. The polaron is bound by 607 meV, and its mass is 750. The polaron's binding and mass are unsure, since so strongly coupled a carrier may well trap itself and hop, which a large polaron's model doesn't describe. None of these numbers for the holes counts as a value, since the crystal may distort."]}, "run_times": {"this_property": ["r²SCAN DFPT Γ-point phonons, permittivity and Born charges with their ground state (9 atoms, 80 k-points, further k-points of its own for the field's response): 21 s on 16 vCPUs (Intel Xeon).", "r²SCAN single point with band energies, 6 runs (9 atoms, 80 k-points): from 7 s (bands at 9 k-points) to 21 s (bands at 197 k-points) on 4 vCPUs (Intel Xeon), summing to 63 s.", "Together these used 9.8 vCPU-minutes."]}}